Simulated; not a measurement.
{"material": "amorphous SiO₂/largely crystalline HfO₂ with an oxide layer of 75% Li and 25% Pb", "family": "dipole layers between amorphous silica and largely crystalline hafnia", "design": {"dopant": "Li", "codopant": "Pb", "share": 25}, "added_cations_1e14_per_cm2": {"Li": 5.44, "Pb": 1.81}, "method": "Learned potentials made this structure. NEP89 quenched the two films, and PET-MAD relaxed them, and then, with every mass set to 25 u, melted the middle of the stack at 5000 K, held it at 3200 K for 4.5 ps, cooled it to 1400 K in 9 ps and then to 100 K, and relaxed it. r²SCAN at 500 eV (PAW, Γ point, dipole correction) then relaxed it for up to 12 steps, towards 0.12 eV/Å. Atoms tagged 0 stayed where the potentials put them, and those tagged 2 moved as one body. The undoped stacks' and crystalline oxides' values were calculated beforehand in the DFT code, with the same PAW files. A threshold shift is the vacuum step of a blank, which is the same stack with a layer of HfO₂, less this stack's.", "check_against_measurements": "This method missed its check: for six elements, differences between mean shifts were 0.32 V off, where 0.25 was allowed and predicting no change gives 0.44. That supports a large change's direction, and not its size. The other quantities are unchecked. No measured shift was compared for Li. No measured shift was compared for Pb.", "limits": "There is no silicon channel, gate metal or fixed charge, and the layer was put at the interface by hand. The potentials have no explicit long-range electrostatics. PET-MAD's energies favour large dipoles more than r²SCAN's do, so it probably exaggerates differences between layers. The slab's free faces can set its gap. The melt's height is fixed by an assumed volume for each oxide, which the added thickness mostly repeats.", "note": "This is one small glass. Its step scatters from glass to glass by 0.6 to 1.2 V, depending on the layer, so only the mean of many is a prediction. A state's shares are as the DFT code divides it among the atoms, and another division would give other shares.", "zero_of_the_shifts": "The blank only adds HfO₂ to HfO₂, which should shift nothing, yet its vacuum step lies 0.26 ± 0.05 V from that of the stack with no layer, for an unknown cause. So the zero of these shifts is unsure by about that much, and those from the blank were mostly more negative than the measured ones.", "threshold_shift_of_all_cells_V": {"mean": -0.996, "standard_error": 0.079, "cells": 126, "mean_from_the_stack_with_no_layer": -0.726}, "r2SCAN": {"vacuum_step_hafnia_less_silica_eV": 0.635, "slab_gap_eV": 3.393, "highest_filled_state_shares": {"O": 0.8, "Si": 0.0, "Hf": 0.04, "Li": 0.0, "Pb": 0.16}, "lowest_empty_state_shares": {"O": 0.65, "Si": 0.23, "Hf": 0.04, "Li": 0.03, "Pb": 0.04}, "threshold_shift_V": -2.017, "largest_force_left_eV_per_angstrom": 0.087, "dopants": {"Li": {"effective_coordination_number": 3.12, "oxygen_bond_angstrom": 1.988, "share_of_its_oxygens_on_Si": 0.39, "share_of_its_oxygens_on_Hf": 0.72}, "Pb": {"effective_coordination_number": 3.54, "oxygen_bond_angstrom": 2.337, "share_of_its_oxygens_on_Si": 0.38, "share_of_its_oxygens_on_Hf": 0.88}}, "Si_O_Si_bridges": 43, "oxygens_on_one_Si": 10, "O_O_bonds": 0}, "structure_from_the_learned_potentials": {"cell_angstrom": [10.5, 10.5, 28.0], "elements": "O O O O O O O O Si O Si O O O Si O Si O O Si O Si O O Si Si Si O O O Si O O O Si O Si O O O Si O O O O O O O O Si Si Si Si O Si O O O O Si O O Si O Si O Si O O O Si Si Hf O O Hf Hf O O O O Hf O O O O O Hf O Hf O O O O Hf O O Hf O Hf O Hf O O O O O O Hf O O O O Hf Hf Hf O Hf O O Hf O O O Hf O Hf O O O Hf Hf O O Hf O Hf O O O Hf O Hf O Li O O O Pb Li Li Li Pb Li O O Li", "tags": "0010101011011011001010000001111001010101011010001010001011110011101010112121222212122121111211212112121222112222121121221121221221221121111212111111111111111", "positions_angstrom": [[5.346, 7.885, 5.758], [6.791, 5.822, 6.158], [10.404, 8.095, 14.184], [0.037, 2.566, 6.973], [7.225, 6.848, 12.158], [3.437, 4.273, 8.392], [9.492, 5.426, 12.789], [1.665, 0.792, 6.005], [4.859, 10.026, 13.563], [7.33, 1.077, 10.795], [1.586, 2.216, 6.767], [7.192, 5.228, 10.012], [1.372, 9.646, 10.268], [2.336, 8.826, 7.504], [8.329, 0.507, 9.663], [2.062, 3.674, 10.385], [7.77, 0.373, 6.606], [4.191, 5.452, 6.134], [4.951, 5.747, 11.405], [1.474, 7.513, 7.98], [5.598, 2.65, 12.041], [8.383, 5.905, 6.427], [7.542, 0.557, 8.202], [5.347, 9.317, 7.954], [9.937, 8.491, 6.217], [5.214, 8.133, 9.068], [2.143, 9.734, 6.143], [8.196, 3.338, 11.788], [3.334, 9.703, 14.102], [3.905, 8.515, 9.957], [10.396, 10.165, 10.705], [5.153, 6.782, 8.153], [8.458, 3.424, 8.293], [2.875, 1.999, 12.156], [2.932, 2.97, 9.207], [2.4, 7.711, 11.982], [5.375, 6.476, 6.556], [8.181, 9.139, 13.175], [8.534, 5.994, 8.053], [7.706, 7.014, 14.619], [9.028, 3.075, 6.795], [5.689, 8.612, 13.481], [9.732, 4.74, 10.23], [8.937, 9.77, 6.307], [0.329, 3.19, 12.187], [9.098, 7.178, 5.681], [3.725, 9.862, 5.702], [1.899, 6.135, 7.2], [8.975, 9.458, 10.031], [8.52, 4.809, 9.163], [7.167, 7.894, 13.389], [2.922, 4.879, 6.962], [5.168, 9.394, 6.325], [10.449, 7.977, 7.672], [9.678, 9.518, 13.682], [0.84, 8.941, 5.438], [6.456, 7.758, 10.022], [9.878, 1.082, 9.984], [10.403, 10.071, 12.306], [1.929, 3.318, 11.983], [6.382, 10.398, 5.892], [2.355, 1.893, 8.154], [2.378, 8.349, 10.528], [4.122, 2.08, 9.947], [7.189, 2.121, 12.083], [8.192, 1.866, 6.098], [4.34, 1.694, 11.522], [2.261, 3.598, 6.17], [1.695, 7.219, 9.541], [8.988, 4.465, 5.943], [9.581, 4.187, 11.799], [6.346, 6.293, 10.928], [3.837, 2.433, 22.136], [6.602, 7.77, 18.844], [2.548, 4.186, 22.506], [3.368, 0.595, 15.809], [1.171, 4.185, 21.037], [0.049, 9.435, 20.74], [7.829, 5.928, 20.546], [7.823, 9.43, 20.545], [3.831, 4.37, 18.387], [3.833, 9.433, 22.137], [6.479, 5.693, 17.038], [5.302, 5.934, 20.739], [4.988, 7.683, 22.558], [6.515, 3.89, 18.91], [2.575, 9.433, 20.554], [5.394, 3.992, 17.132], [9.262, 5.778, 16.557], [9.565, 6.19, 14.636], [0.28, 4.459, 14.917], [7.793, 7.682, 22.498], [6.702, 0.716, 18.978], [7.455, 10.072, 16.577], [1.17, 7.686, 21.038], [1.772, 5.33, 16.659], [2.542, 0.683, 22.508], [2.589, 9.302, 18.307], [1.405, 7.677, 18.922], [3.839, 5.933, 22.134], [9.262, 0.687, 18.513], [6.422, 4.184, 21.031], [5.283, 0.508, 14.78], [10.234, 7.686, 22.562], [4.989, 4.184, 22.559], [2.545, 7.686, 22.51], [9.211, 2.425, 16.417], [1.247, 4.206, 18.908], [9.082, 9.433, 22.129], [2.579, 5.937, 20.553], [0.051, 2.435, 20.74], [5.298, 9.435, 20.741], [3.646, 7.48, 17.79], [9.084, 2.434, 22.13], [7.861, 1.161, 15.472], [2.587, 2.619, 18.467], [4.985, 0.684, 22.561], [2.364, 3.969, 15.1], [7.792, 0.686, 22.494], [10.232, 0.684, 22.558], [10.429, 4.125, 17.045], [1.806, 9.991, 16.547], [7.795, 4.186, 22.507], [4.243, 10.012, 17.406], [6.415, 0.685, 21.029], [7.826, 2.442, 20.546], [8.104, 9.556, 18.457], [0.054, 5.936, 20.745], [10.236, 4.182, 22.56], [1.788, 0.714, 18.905], [1.168, 0.685, 21.036], [9.083, 5.932, 22.132], [6.691, 2.378, 16.734], [2.392, 2.025, 14.739], [6.418, 7.685, 21.028], [1.329, 2.606, 16.882], [2.504, 5.991, 18.408], [4.026, 2.1, 17.137], [2.588, 4.453, 12.964], [2.577, 2.431, 20.554], [8.018, 6.11, 18.32], [5.299, 2.435, 20.741], [7.992, 2.372, 18.443], [9.046, 4.183, 18.525], [5.55, 0.829, 17.59], [4.28, 4.409, 15.394], [4.765, 0.208, 12.056], [7.503, 1.536, 13.522], [5.58, 7.904, 16.759], [3.124, 5.919, 11.545], [8.385, 7.801, 9.399], [4.792, 4.444, 12.906], [2.3, 7.772, 14.23], [0.389, 0.742, 17.587], [9.04, 7.822, 18.223], [9.661, 0.2, 14.767], [0.423, 1.65, 15.199]]}, "structure_after_r2SCAN": {"cell_angstrom": [10.5, 10.5, 28.0], "elements": "O O O O O O O O Si O Si O O O Si O Si O O Si O Si O O Si Si Si O O O Si O O O Si O Si O O O Si O O O O O O O O Si Si Si Si O Si O O O O Si O O Si O Si O Si O O O Si Si Hf O O Hf Hf O O O O Hf O O O O O Hf O Hf O O O O Hf O O Hf O Hf O Hf O O O O O O Hf O O O O Hf Hf Hf O Hf O O Hf O O O Hf O Hf O O O Hf Hf O O Hf O Hf O O O Hf O Hf O Li O O O Pb Li Li Li Pb Li O O Li", "tags": "0010101011011011001010000001111001010101011010001010001011110011101010112121222212122121111211212112121222112222121121221121221221221121111212111111111111111", "positions_angstrom": [[5.346, 7.885, 5.758], [6.791, 5.822, 6.158], [10.486, 8.214, 14.112], [0.037, 2.566, 6.973], [7.414, 6.945, 12.024], [3.437, 4.273, 8.392], [9.642, 5.558, 12.652], [1.665, 0.792, 6.005], [4.947, 10.075, 13.393], [7.416, 1.212, 10.722], [1.586, 2.216, 6.767], [7.192, 5.23, 10.001], [1.409, 9.652, 10.214], [2.336, 8.826, 7.504], [8.385, 0.553, 9.628], [2.015, 3.635, 10.346], [7.77, 0.373, 6.606], [4.191, 5.452, 6.134], [5.033, 5.811, 11.522], [1.474, 7.513, 7.98], [5.647, 2.708, 11.991], [8.383, 5.905, 6.427], [7.542, 0.557, 8.202], [5.347, 9.317, 7.954], [9.937, 8.491, 6.217], [5.214, 8.133, 9.068], [2.143, 9.734, 6.143], [8.218, 3.478, 11.816], [3.415, 9.77, 13.898], [3.903, 8.487, 9.948], [10.461, 10.228, 10.647], [5.153, 6.782, 8.153], [8.458, 3.424, 8.293], [2.935, 2.007, 12.061], [2.932, 2.97, 9.207], [2.389, 7.734, 12.0], [5.375, 6.476, 6.556], [8.293, 9.244, 13.068], [8.534, 5.994, 8.053], [7.814, 7.101, 14.487], [9.028, 3.075, 6.795], [5.802, 8.679, 13.311], [9.77, 4.739, 10.173], [8.937, 9.77, 6.307], [0.336, 3.177, 12.159], [9.098, 7.178, 5.681], [3.725, 9.862, 5.702], [1.899, 6.135, 7.2], [9.008, 9.518, 10.05], [8.52, 4.809, 9.163], [7.29, 7.989, 13.261], [2.922, 4.879, 6.962], [5.168, 9.394, 6.325], [10.449, 7.977, 7.672], [9.774, 9.633, 13.608], [0.84, 8.941, 5.438], [6.462, 7.771, 9.999], [9.951, 1.117, 9.866], [10.5, 10.216, 12.249], [1.947, 3.301, 11.949], [6.382, 10.398, 5.892], [2.355, 1.893, 8.154], [2.379, 8.335, 10.537], [4.188, 2.141, 9.877], [7.237, 2.219, 12.018], [8.192, 1.866, 6.098], [4.414, 1.749, 11.443], [2.261, 3.598, 6.17], [1.685, 7.22, 9.538], [8.988, 4.465, 5.943], [9.648, 4.243, 11.762], [6.4, 6.32, 10.937], [3.8, 2.54, 21.904], [6.568, 7.872, 18.593], [2.511, 4.293, 22.274], [3.396, 0.672, 15.572], [1.134, 4.292, 20.804], [0.012, 9.542, 20.507], [7.792, 6.035, 20.313], [7.786, 9.537, 20.312], [3.802, 4.483, 18.111], [3.796, 9.54, 21.904], [6.459, 5.786, 16.791], [5.265, 6.041, 20.506], [4.95, 7.79, 22.325], [6.474, 3.991, 18.675], [2.538, 9.54, 20.321], [5.4, 4.078, 16.913], [9.26, 5.856, 16.395], [9.672, 6.291, 14.516], [0.274, 4.491, 14.761], [7.756, 7.789, 22.265], [6.681, 0.824, 18.741], [7.434, 10.099, 16.351], [1.133, 7.793, 20.806], [1.728, 5.522, 16.429], [2.505, 0.79, 22.275], [2.579, 9.403, 18.078], [1.392, 7.793, 18.684], [3.802, 6.04, 21.902], [9.236, 0.758, 18.264], [6.385, 4.292, 20.799], [5.329, 0.596, 14.591], [10.197, 7.793, 22.329], [4.952, 4.291, 22.326], [2.508, 7.793, 22.277], [9.25, 2.517, 16.286], [1.234, 4.306, 18.677], [9.045, 9.54, 21.896], [2.542, 6.044, 20.32], [0.014, 2.542, 20.508], [5.261, 9.542, 20.509], [3.62, 7.584, 17.514], [9.047, 2.541, 21.897], [7.898, 1.217, 15.344], [2.594, 2.721, 18.244], [4.948, 0.792, 22.328], [2.357, 4.031, 15.002], [7.755, 0.793, 22.261], [10.195, 0.791, 22.325], [10.402, 4.217, 16.898], [1.849, 9.983, 16.24], [7.758, 4.294, 22.274], [4.237, 10.134, 17.205], [6.378, 0.792, 20.796], [7.789, 2.549, 20.313], [8.084, 9.629, 18.249], [0.017, 6.043, 20.512], [10.199, 4.29, 22.327], [1.754, 0.818, 18.612], [1.132, 0.792, 20.804], [9.046, 6.039, 21.899], [6.713, 2.471, 16.506], [2.375, 2.087, 14.533], [6.381, 7.792, 20.795], [1.394, 2.795, 16.632], [2.49, 6.116, 18.184], [4.032, 2.206, 16.895], [2.581, 4.475, 12.877], [2.54, 2.538, 20.322], [7.983, 6.204, 18.11], [5.262, 2.542, 20.508], [7.983, 2.464, 18.25], [9.009, 4.285, 18.361], [5.551, 0.935, 17.344], [4.306, 4.5, 15.131], [4.864, 0.247, 11.885], [7.585, 1.56, 13.408], [5.589, 8.009, 16.519], [3.202, 5.985, 11.716], [8.404, 7.794, 9.646], [4.814, 4.539, 13.169], [2.343, 7.91, 14.349], [0.347, 0.807, 17.279], [9.027, 7.899, 18.035], [9.742, 0.307, 14.698], [0.406, 1.869, 14.927]]}, "run_times": ["melt and quench of 2 cells with the learned potential PET-MAD, 64 runs (157 atoms): 3,296 to 5,521 s each on 4 vCPUs (AMD EPYC, Intel Xeon).", "r²SCAN relaxation, 126 runs (157 atoms): 100 to 691 s each on 16 vCPUs (AMD EPYC, Intel Xeon).", "HSE06 single point, 4 runs (157 atoms): 333 to 671 s each on 16 vCPUs (AMD EPYC, Intel Xeon)."]}